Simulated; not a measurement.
{"formula": "MnN4H8Cl2", "space_group": "C2/m", "property": "band gap", "method": {"name": "HSE06, without phonons or spin–orbit coupling", "program": "dft", "known_error": "We have no test on such salts of divalent manganese, and in our tests on ten ionic halides without moments, to which it gave 4 to 6 eV, HSE06 was 1.1 to 2.6 eV narrower than the measured band gap."}, "notes": ["Whether the gap is direct is judged in the zone of the magnetic cell, which is twice as large as the crystal's primitive cell and folds its bands.", "Excitations within a partly filled d shell can absorb light far below this gap.", "The remaining notes are on the crystal's structure and ground state.", "r²SCAN+rVV10 can choose the wrong magnetic order, or give one to a crystal that really has none."], "structure": {"cell": {"a": 8.927, "b": 7.96, "c": 4.25, "beta": 107.17}, "sites": [["Mn", "2a", 0, 0, 0], ["N", "8j", 0.0518, 0.1982, 0.3979], ["H", "8j", 0.0531, 0.3151, 0.2993], ["H", "8j", 0.1607, 0.1749, 0.5547], ["Cl", "4i", 0.2896, 0, 0.0265]], "relaxed_in": "r²SCAN+rVV10", "starting_structure": "a measured one from the Crystallography Open Database"}, "values": {"band_gap_eV": 4.96, "gap_type": "direct", "least_direct_gap_eV": 4.96}, "ground_state": {"method": "r²SCAN+rVV10", "program": "dft", "energy_above_hull_meV_per_atom": 145, "band_gap_eV": 3.0, "magnetic_order": "antiferromagnetic"}, "run_times": {"this_property": ["HSE06 single point with band energies (30 atoms, 24 k-points, bands at 6 k-points, spin-polarised): 51 s on 16 vCPUs (AMD EPYC)."]}}